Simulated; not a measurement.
{"formula": "RbEuBr3", "space_group": "I4/mcm", "property": "refractive index and optical absorption", "method": {"name": "r²SCAN+rVV10 by independent particles, moved to HSE06's gap, without excitons, local fields, phonons or spin–orbit coupling", "program": "dft", "known_error": "We have no test on magnets, and in our tests on 54 other crystals with direct gaps over 1.2 eV, it missed the refractive index measured below the gap by 3% on average."}, "notes": ["The onsets share the error of HSE06's gap. In our tests on three rock-salt chalcogenides of divalent europium, HSE06's gap was 1 to 1.5 eV narrower than the measured one, and we have no test on its other compounds.", "The remaining notes are on the crystal's structure and ground state.", "r²SCAN can make the volume of a compound of divalent Eu 5% too small.", "r²SCAN puts europium's filled 4f states too high, so the real gap may be much wider than r²SCAN's.", "r²SCAN+rVV10 can choose the wrong magnetic order, or give one to a crystal that really has none."], "caution": "Some of these results are doubtful; see the notes after them.", "structure": {"cell": {"a": 7.978, "c": 11.872}, "sites": [["Rb", "4b", 0, 0.5, 0.25], ["Eu", "4c", 0, 0, 0], ["Br", "4a", 0, 0, 0.25], ["Br", "8h", 0.1701, 0.6701, 0]], "relaxed_in": "r²SCAN+rVV10", "starting_structure": "a calculated one, made by putting other elements into a structure from the Materials Project or the Crystallography Open Database and relaxing it with the learned potential PET-OMat"}, "values": {"refractive_index_at_long_wavelengths": 1.69, "electronic_permittivity": 2.85, "refractive_index_at_589_nm": 1.73, "refractive_index_at_589_nm_by_polarisation": {"across c": 1.72, "along c": 1.73}, "birefringence_at_long_wavelengths": 0.01, "birefringence_at_589_nm": 0.013, "abbe_number": 23, "onset_of_direct_absorption_at_1_per_μm_eV": 3.49, "onset_above_band_gap_eV": 0.55, "onset_of_direct_absorption_at_10_per_μm_eV": 4.04, "direct_absorption_at_589_nm_per_μm": 0, "efficiency_of_an_ideal_solar_cell_0.5_μm_thick_by_direct_absorption_percent": 1.9}, "ground_state": {"method": "r²SCAN+rVV10", "program": "dft", "energy_above_hull_meV_per_atom": 51, "magnetic_order": "ferromagnetic", "kind_of_order_is_decided_in_this_method": false}, "notes_on_the_results": {"notes": ["Every transition is moved up by 1.98 eV, which makes the least direct gap 2.94 eV, as in HSE06. That is also its band gap.", "The transition across r²SCAN+rVV10's least direct gap, at Γ, is weak: its Kane energy 2|p|²/m is 0.08 eV, as a mean over polarisations. That is summed over the 3 transitions within about 0.03 eV of the lowest. No transition at that point up to 3.0 eV higher has a mean Kane energy of 1 eV.", "Direct absorption that is under 1 per μm, but can still matter in a thick piece, begins at the least direct gap of 2.94 eV.", "The polarisations' onsets lie close together: their spread, from where one reaches 1 per μm to where all do, is 0.02 eV.", "Up to 10 eV, the mean ε₂, smoothed by 0.1 eV, has peaks of 1.2 at 4.3 eV and 4.4 at 8.9 eV.", "Sunlight (AM1.5G) offers 2.2 mA/cm² above the band gap of 2.94 eV, of which a film 500 nm thick on a mirror, with no reflection at its front, absorbs 0.8. With only the radiative loss of a perfect absorber with that gap, a film's efficiency would be 1.9%. That is as uncertain as the absorption near the edge.", "The shift exceeds the gap that it corrects, so the strength of the absorption near the edge is uncertain. Where that absorption is strong, the index is uncertain too, even at long wavelengths. In a magnet one shift for all transitions is crude, and those within an ion's own shell, which colour many such crystals, are missing. r²SCAN+rVV10 misplaces the f levels of Eu, so the transitions from or to them are unreliable.", "The remaining notes are on the crystal's structure and ground state.", "Another structure of this formula, one built by analogy with a form of RbCaBr₃, in space group Pnma, lies 20 meV per atom below the crystal.", "The magnetic order is undecided, since the lowest states are too close to rank with confidence.", "The gap depends on the order: in r²SCAN+rVV10 and on the same k-points, another state, with opposed spins and no net moment, has a gap that is 0.06 eV wider."]}, "run_times": {"this_property": ["HSE06 single point with band energies (10 atoms, 3×3×3 k-mesh, bands at 4 k-points, spin-polarised): 31 s on 16 vCPUs (Intel Xeon).", "r²SCAN+rVV10 single point with independent-particle optics (10 atoms, 128 k-points, 142 bands, k·p interpolation between the k-points, spin-polarised): 60 s on 16 vCPUs (Intel Xeon).", "r²SCAN+rVV10 single point with independent-particle optics (10 atoms, 128 k-points, 1 k-point for the optics, 42 empty bands, spin-polarised): 42 s on 16 vCPUs (Intel Xeon).", "Together these used 35 vCPU-minutes."]}}